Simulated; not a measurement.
{"formula": "Cs2CaCe2Se6", "space_group": "C2/m", "property": "electric field gradients and quadrupole couplings", "method": {"name": "r²SCAN+rVV10", "program": "dft", "known_error": "In our tests on 74 crystals, 83 quadrupole couplings of various elements lay typically 10% from the measured ones, and within 25% four times in five, though small ones can be far off."}, "notes": ["The gradients are for atoms at rest. Vzz is the tensor's principal value of largest size. A coupling is the size of eQVzz/h, for the isotope's tabulated quadrupole moment Q (Stone, IAEA, INDC(NDS)-0833, 2021). A site's number counts its element's sites in the structure's order.", "Spin–orbit coupling is left out, which can move the gradients at and beside Ce. In our tests it moved some heavy elements' by next to nothing, and Bi's in Bi₂Se₃ by over half.", "The remaining notes are on the crystal's structure and ground state.", "r²SCAN leaves the 4f electron of trivalent Ce at the Fermi level, which can make an insulator a metal. A partly filled 4f shell has several states in r²SCAN, and a calculation can end in one that is up to 0.1 eV per atom above the lowest.", "The gap in r²SCAN+rVV10 is typically 20 to 30% too narrow, by our tests."], "caution": "The crystal's structure or ground state is in some doubt; see the notes after the results.", "values": {"sites": {"Cs": {"Vzz_1e21_V_per_m2": -10.7, "asymmetry": 0.15, "isotope": "133Cs", "quadrupole_coupling_size_MHz": 0.887, "highest_NQR_line_MHz": 0.19}, "Ca": {"Vzz_1e21_V_per_m2": 0.97, "asymmetry": 0.19, "Vzz_axis": "at 56° to its shortest bond (to Se)", "isotope": "43Ca", "quadrupole_coupling_size_MHz": 0.957, "highest_NQR_line_MHz": 0.204}, "Ce": {"Vzz_1e21_V_per_m2": 5.22, "asymmetry": 0.05}, "Se1": {"Vzz_1e21_V_per_m2": 0.71, "asymmetry": 0.29}, "Se2": {"Vzz_1e21_V_per_m2": 0.74, "asymmetry": 0.06}}}, "structure": {"cell": {"a": 7.333, "b": 12.734, "c": 8.735, "beta": 105.53}, "sites": [["Cs", "4g", 0, 0.1621, 0], ["Ca", "2c", 0, 0, 0.5], ["Ce", "4h", 0, 0.3339, 0.5], ["Se", "4i", 0.2872, 0, 0.3157], ["Se", "8j", 0.2311, 0.1733, 0.6835]], "relaxed_in": "r²SCAN+rVV10", "starting_structure": "a calculated one from the Alexandria database"}, "ground_state": {"method": "r²SCAN+rVV10", "program": "dft", "energy_above_hull_meV_per_atom": 46, "magnetic_order": "none"}, "notes_on_the_results": {"notes": ["The remaining notes are on the crystal's structure and ground state.", "Its Ce comes out tetravalent, with no moment, which is doubtful in a compound without N, O, F or Cl: in our tests Ce was trivalent in all 30 such compounds that had a gap and a measured structure, though most of their formulas ask for that. So the real crystal, if it exists, may have moments on Ce, and then a narrower gap or none, whatever the method's usual error."]}, "run_times": {"this_property": ["r²SCAN+rVV10 single point with electric field gradients (11 atoms, 100 k-points): 23 s on 16 vCPUs (AMD EPYC)."]}}